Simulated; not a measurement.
{"formula": "Hf3Zn3N", "space_group": "Fd-3m", "property": "surface energy and work function", "of": {"face": "(1 1 1)", "terminations": ["N (out of Zn3N), with Zn at 0.82 Å beneath it as cut", "3 Zn (out of Zn3N), with Zn at 0.82 Å beneath it as cut"]}, "method": {"name": "r²SCAN on a slab", "program": "dft", "known_error": "In our r²SCAN tests, work functions were 0.2 eV too low on average and up to 0.7 (37 faces of 16 crystals), and five elements' mean surface energies within 21% of measurement; compounds' are untested."}, "notes": ["The surface stress is rough: in our test on one face of a metal, it went from 0.8 to 1.9 N/m with the mesh and the thickness.", "The cut shares one plane's atoms unevenly between the two sides, and a face that ends in a whole plane can have very different values.", "The slab's two sides differ, so its energy and stress are their means, and any pair of numbers is in the order of the terminations.", "The slab is bare and stoichiometric. A learned potential (PET-OMat) chose its cut and starting positions, from which r²SCAN relaxed it, with its middle held. A reconstruction may have been missed, and no other thickness was tried.", "The values leave out spin–orbit coupling."], "values": {"mean_surface_energy_J_per_m2": 1.95, "work_function_eV": [4.04, 4.29], "mean_tensile_surface_stress_averaged_over_directions_N_per_m": 0.2, "outer_atoms_move_out_from_slab_middle_A": [{"N": -0.27}, {"Zn": -0.25}]}, "structure": {"origin_choice": 2, "cell": {"a": 11.941}, "sites": [["Hf", "48f", 0.4385, 0.125, 0.125], ["Zn", "16c", 0, 0, 0], ["Zn", "32e", 0.2065, 0.2065, 0.2065], ["N", "16d", 0.5, 0.5, 0.5]], "relaxed_in": "r²SCAN", "starting_structure": "a calculated one from the Materials Project", "slab": {"atoms": 56, "thickness_A": 13.8, "surface_cell": {"a": 8.44, "b": 8.44, "gamma": 120.0}}}, "ground_state": {"method": "r²SCAN", "program": "dft", "energy_above_hull_meV_per_atom": 0, "magnetic_order": "none"}, "notes_on_the_results": {"notes": ["The cut breaks 24.3 Hf–Zn (3.09 Å), 24.3 Zn–Zn (2.57 to 2.75 Å), 9.7 Hf–Hf (3.17 Å) and 4.9 Hf–N (2.24 Å) bonds per nm², for the two new faces together.", "Another cut of this face gives 1.91 J/m², as the mean of its two sides."]}, "run_times": {"this_property": ["The learned potential PET-OMat, first guess at the structure, which DFT may not use (28 atoms): 9 s on 4 vCPUs (Intel Xeon).", "The learned potential PET-OMat, screening and relaxations of candidate slabs, 3 runs (at most 112 atoms): from 47 s (1 face) to 2.5 min (6 faces) on 16 vCPUs (Intel Xeon), summing to 4.9 min.", "r²SCAN relaxation in a fixed cell (56 atoms, 25 k-points, cell with vacuum, 6 steps): 6 s on one H100 GPU.", "r²SCAN relaxation in a fixed cell, 3 runs (cell with vacuum): from 1.9 min (56 atoms, 25 k-points, 5 steps) to 5.4 min (84 atoms, 20 k-points, 6 steps) on 16 vCPUs (AMD EPYC), summing to 9.3 min.", "r²SCAN single point, 6 runs: from 99 s (56 atoms, 49 k-points, cell with vacuum) to 4.3 min (28 atoms, 560 k-points) on 16 vCPUs (AMD EPYC), summing to 15 min.", "r²SCAN single point (28 atoms, 539 k-points): 7.3 min on 4 vCPUs (Intel Xeon Platinum 8488C).", "r²SCAN relaxation in a fixed cell, 2 runs (cell with vacuum, 7 steps): 3.7 min (56 atoms, 25 k-points) and 4.1 min (84 atoms, 20 k-points) on 16 vCPUs (AMD EPYC).", "r²SCAN single point, 2 runs (cell with vacuum): 2.6 min (56 atoms, 49 k-points) and 3.2 min (84 atoms, 35 k-points) on 16 vCPUs (AMD EPYC).", "Together these used 12 vCPU-hours and 6 s of an H100.", "These runs were for 6 cuts of its faces together."]}}